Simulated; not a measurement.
{"material": "amorphous Ge₁₈Sb₁₇Se₆₅", "family": "infrared chalcogenide glasses", "design": {"base": "Se", "second": "Ge", "second_percent": 18, "third": "Sb", "third_percent": 17, "fourth": null, "fourth_percent": 0}, "nominal_atomic_percent": {"Ge": 18.0, "Sb": 17.0, "Se": 65.0}, "method": "One cell of this glass, which learned potentials quenched from the melt and DFT then relaxed. One cell's values scatter about the glass's. The melts were cooled under a load, which was chosen to bring six trial glasses near their measured densities. So fast a quench leaves more disorder than a real glass has, and the composition may really crystallise or unmix. VASP then calculated the cells in r²SCAN+rVV10 at one k-point, without spin. A cell counts as relaxed if no force is over 0.15 eV/Å. A learned potential proposes how the ions follow a strain or a field, and directions in which it slides are pinned. That can leave one cell's modulus a fifth too high. The moduli are Voigt's averages, an upper bound. Neighbours are counted within 0.4 Å of the sum of their covalent radii but not across four-membered rings, and their means are over the atoms. The mean bond length averages each kind of bond's median. The formation energy is from the elements' crystals and molecules, whose runs had their own cutoff and k-meshes, with no correction. The electrons' responses are plain r²SCAN's. The spectrum is of independent electrons on a finer mesh, with the empty bands raised by HSE06's shift. Tauc's line is fitted where α is 100,000 to 400,000 per cm. The index is at 1550 nm, from that spectrum alone. The index leaves out the defects' absorption, below the Tauc gap or under 0.25 eV in r²SCAN. A nearly gapless cell's index can be a fifth from the others'.", "check_against_measurements": {"summary": "Against measurements on chalcogenide films and glasses, this method's mean error, and its root-mean-square error in a change, were: density 3% low and 4% (32 cases, and 1 with no value); Young's modulus 14% low and 20% (32 cases); index 7% high and 11% (18 cases); dielectric constant κ 4% high and 24% (8 cases, and 2 with no value); Tauc gap 22% low and 29% (27 cases). Over amorphous materials of all sorts, they were 1% high and 2% for 50 bond lengths, and 1% high and 13% for 53 coordination numbers. Between like materials the Tauc gap did no better than predicting no change. There were too few cases to judge dielectric constant κ. No formation energy or thermal conductivity was compared.", "properties": {"density": {"bar": "met", "least_change_taken_as_resolved": "10%"}, "Young's modulus": {"bar": "missed, with an error in a change of 20%, against a bar of 13% and 44% for predicting no change", "least_change_taken_as_resolved": "22%"}, "refractive index": {"bar": "missed, with an error in a change of 11%, against a bar of 3.5% and 22% for predicting no change", "least_change_taken_as_resolved": "13%"}, "mean bond length": {"bar": "missed, with an error in a change of 2.7% among films, against a bar of 2% and 22% for predicting no change", "least_change_taken_as_resolved": "4%"}, "mean coordination number": {"bar": "missed, with an error in a change of 13% (15% among films), against a bar of 10% and 69% for predicting no change", "least_change_taken_as_resolved": "17%"}}, "failed": {"Tauc gap, between like materials": "an error in a change of 29%, against a bar of 9% and 24% for predicting no change"}}, "atoms_in_the_cell": {"Ge": 18, "Sb": 18, "Se": 66}, "density_g_per_cm3": 4.595, "youngs_modulus_gpa": 15.679, "mean_coordination": 2.588, "mean_bond_length_angstrom": 2.486, "formation_energy_ev_per_atom": -0.198, "static_dielectric_constant": 12.625, "refractive_index": 2.698, "tauc_gap_ev": 1.615, "bulk_modulus_gpa": 14.195, "shear_modulus_gpa": 5.958, "electronic_dielectric_constant": 7.095, "hse06_gap_between_levels_at_gamma_ev": 1.707, "failures": [], "structure_from_the_learned_potential": {"cubic_cell_side_angstrom": 14.569, "positions_angstrom": {"Ge": [[11.323, 14.057, 6.156], [5.816, 7.44, 7.115], [6.179, 13.11, 3.496], [1.036, 3.2, 2.199], [2.49, 11.903, 8.068], [0.92, 3.651, 9.531], [10.021, 5.21, 0.63], [14.56, 7.102, 10.47], [14.246, 1.675, 6.285], [14.049, 9.786, 12.881], [7.233, 11.151, 12.562], [9.305, 12.706, 3.297], [1.911, 3.524, 13.097], [5.997, 10.558, 9.05], [7.773, 6.334, 10.006], [1.306, 0.184, 0.102], [11.403, 9.595, 3.617], [9.294, 5.873, 7.464]], "Sb": [[0.078, 8.786, 3.587], [10.536, 6.928, 11.908], [9.086, 2.211, 2.061], [2.825, 13.194, 3.298], [5.872, 3.54, 0.93], [2.674, 3.837, 5.556], [12.502, 7.478, 7.569], [3.322, 6.649, 14.321], [8.751, 7.026, 3.751], [11.708, 1.422, 11.992], [8.512, 0.067, 13.143], [1.786, 13.017, 11.671], [4.653, 3.412, 8.853], [4.991, 6.738, 3.249], [9.914, 14.008, 9.14], [4.761, 13.982, 9.509], [1.831, 8.367, 7.638], [4.611, 10.283, 14.407]], "Se": [[3.259, 8.235, 2.151], [3.844, 7.007, 5.91], [11.545, 5.052, 13.445], [6.44, 9.713, 6.873], [12.186, 13.981, 10.454], [7.34, 5.894, 6.052], [7.956, 6.448, 12.337], [5.506, 6.783, 9.38], [7.121, 9.492, 10.842], [13.462, 10.74, 0.393], [1.86, 1.381, 5.552], [13.178, 10.612, 4.769], [1.65, 10.512, 12.299], [12.481, 7.76, 2.556], [10.618, 12.13, 7.259], [6.737, 8.627, 3.457], [0.11, 6.86, 6.302], [0.585, 4.496, 0.294], [9.254, 12.344, 12.225], [7.027, 3.414, 3.25], [0.681, 12.896, 9.309], [10.32, 1.279, 7.298], [0.185, 0.974, 2.033], [3.258, 3.698, 2.938], [6.927, 12.716, 8.973], [14.556, 3.403, 11.691], [3.831, 4.652, 12.444], [2.533, 1.962, 9.278], [12.724, 5.859, 9.66], [10.821, 0.403, 14.291], [1.654, 10.623, 6.271], [9.815, 8.932, 5.221], [11.23, 5.438, 6.281], [5.238, 12.353, 12.745], [9.201, 7.847, 8.784], [7.736, 13.573, 1.714], [11.032, 14.271, 3.766], [8.346, 3.502, 14.366], [5.01, 3.023, 6.297], [14.526, 7.394, 12.838], [10.835, 4.09, 2.528], [0.866, 10.164, 1.507], [10.726, 9.085, 13.363], [4.736, 0.401, 3.602], [14.431, 9.17, 9.341], [7.814, 12.552, 5.144], [12.858, 2.517, 4.503], [8.669, 4.307, 9.133], [5.828, 6.119, 0.613], [9.224, 1.675, 11.166], [14.258, 4.271, 3.871], [10.19, 10.904, 2.031], [1.901, 5.873, 9.621], [3.671, 10.486, 9.643], [14.316, 13.986, 13.051], [12.039, 10.12, 11.645], [2.984, 1.549, 13.755], [3.878, 13.507, 7.084], [6.298, 1.476, 9.356], [7.198, 9.954, 0.034], [9.226, 7.35, 0.986], [4.659, 11.326, 3.244], [13.674, 13.977, 6.488], [13.724, 3.326, 7.962], [4.355, 8.321, 12.664], [2.79, 13.029, 0.703]]}}, "structure_relaxed_by_dft": {"cubic_cell_side_angstrom": 14.656, "positions_angstrom": {"Ge": [[11.468, 14.077, 6.215], [5.867, 7.509, 7.199], [6.264, 13.232, 3.441], [1.031, 3.213, 2.183], [2.504, 11.967, 8.148], [0.968, 3.706, 9.536], [10.068, 5.288, 0.687], [14.604, 7.107, 10.517], [14.391, 1.677, 6.299], [14.045, 9.782, 12.971], [7.22, 11.212, 12.659], [9.4, 12.761, 3.325], [1.892, 3.566, 13.15], [6.009, 10.633, 9.169], [7.814, 6.417, 10.103], [1.336, 0.202, 0.084], [11.484, 9.641, 3.592], [9.357, 5.954, 7.539]], "Sb": [[0.089, 8.772, 3.552], [10.608, 6.992, 12.035], [9.193, 2.279, 2.15], [2.877, 13.263, 3.274], [5.93, 3.566, 1.0], [2.701, 3.843, 5.523], [12.577, 7.538, 7.624], [3.308, 6.672, 14.501], [8.854, 7.096, 3.83], [11.745, 1.389, 12.112], [8.498, 0.069, 13.202], [1.765, 13.025, 11.756], [4.749, 3.455, 8.753], [5.064, 6.802, 3.354], [9.972, 14.126, 9.164], [4.811, 14.131, 9.527], [1.801, 8.434, 7.692], [4.578, 10.339, 14.506]], "Se": [[3.348, 8.302, 2.223], [3.88, 7.065, 6.023], [11.59, 5.118, 13.592], [6.487, 9.796, 6.995], [12.222, 14.068, 10.502], [7.404, 5.975, 6.108], [8.025, 6.466, 12.438], [5.548, 6.845, 9.472], [7.098, 9.529, 10.961], [13.507, 10.683, 0.436], [1.892, 1.384, 5.468], [13.303, 10.697, 4.633], [1.544, 10.506, 12.344], [12.531, 7.766, 2.57], [10.721, 12.193, 7.376], [6.828, 8.674, 3.558], [0.093, 6.951, 6.321], [0.477, 4.433, 0.244], [9.246, 12.412, 12.327], [7.12, 3.506, 3.303], [0.699, 12.996, 9.379], [10.452, 1.265, 7.272], [0.234, 0.961, 2.049], [3.244, 3.833, 2.893], [6.968, 12.782, 9.109], [0.01, 3.391, 11.68], [3.818, 4.738, 12.56], [2.592, 2.038, 9.17], [12.79, 5.846, 9.664], [10.8, 0.353, 14.385], [1.643, 10.71, 6.343], [9.947, 9.015, 5.272], [11.281, 5.463, 6.358], [5.198, 12.382, 12.819], [9.254, 7.926, 8.882], [7.886, 13.703, 1.708], [11.295, 14.114, 3.814], [8.424, 3.483, 14.534], [5.066, 3.06, 6.198], [14.519, 7.377, 12.89], [10.962, 4.159, 2.537], [0.891, 10.12, 1.44], [10.7, 9.181, 13.428], [4.779, 0.401, 3.564], [14.439, 9.182, 9.385], [7.859, 12.705, 5.14], [12.959, 2.525, 4.544], [8.682, 4.382, 9.196], [5.826, 6.145, 0.69], [9.281, 1.671, 11.241], [14.337, 4.277, 3.86], [10.144, 10.901, 2.047], [1.913, 5.934, 9.685], [3.671, 10.586, 9.755], [14.421, 14.061, 13.128], [12.052, 10.178, 11.72], [2.99, 1.596, 13.818], [3.912, 13.556, 7.138], [6.388, 1.493, 9.209], [7.176, 10.062, 0.067], [9.223, 7.407, 1.049], [4.753, 11.431, 3.244], [13.829, 14.053, 6.526], [13.879, 3.369, 7.935], [4.29, 8.333, 12.807], [2.821, 13.124, 0.678]]}}, "run_times": ["melt and quench on a learned NEP in LAMMPS, and an anneal on PET-MAD-S 1.6, 6 runs (98 to 102 atoms): 834 to 883 s each on 4 vCPUs (AMD EPYC).", "r²SCAN+rVV10 relaxation in VASP, 6 runs (98 to 102 atoms): 378 to 1,311 s each on 16 vCPUs (AMD EPYC, Intel Xeon).", "r²SCAN response to a field in VASP, 4 runs (98 to 102 atoms): 921 to 1,994 s each on 16 vCPUs (AMD EPYC, Intel Xeon).", "r²SCAN+rVV10 force constants in VASP, 4 runs (98 to 102 atoms): 414 to 654 s each on 16 vCPUs (AMD EPYC, Intel Xeon).", "r²SCAN+rVV10 elastic constants in VASP, 6 runs (98 to 102 atoms): 692 to 1,683 s each on 16 vCPUs (AMD EPYC, Intel Xeon).", "HSE06 levels in VASP, 4 runs (98 to 102 atoms): 95 to 159 s each on 16 vCPUs (AMD EPYC, Intel Xeon).", "r²SCAN optical spectrum in VASP, 4 runs (98 to 102 atoms): 358 to 599 s each on 16 vCPUs (AMD EPYC, Intel Xeon)."]}